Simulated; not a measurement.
{"material": "amorphous Sc₀.₆Tm₀.₄O₁.₀₉N₀.₂₇ on GaN", "family": "amorphous insulators on GaN and silicon carbide", "design": {"channel": "GaN", "host": "Sc", "guest": "Tm", "share": 0.4, "nitrogen": 0.2}, "what": "one cell of amorphous Sc₀.₆Tm₀.₄O₁.₀₉N₀.₂₇", "formula": "Sc27Tm18N13O48", "method": "Quenched from the melt with the learned potential PET-MAD, which also gave the vibrations, and relaxed with its cell in r²SCAN (our DFT code). The gap with vibrations is from one snapshot, so its difference from the gap at rest is noisy. A gap is at Γ. It passes over one filled level for every 20 anions, and up to as many empty ones that are spread over fewer than ten atoms. The optical permittivity is from r²SCAN in VASP.", "check_against_measurements": {"summary": "Barriers for holes were compared with 18 photoemission values from three groups, mostly of simple oxides on GaN. A change of insulator within one group's values was 0.63 eV off, against 1.03 eV for predicting no change, but among the metal oxides alone it was hardly better than predicting no change. Barriers for electrons failed the same check (1.6 eV off, no better than no change), and oxynitrides, the interface's own dipole and the other properties are unchecked.", "properties": {"barrier for holes": {"bar": "missed, with an error in a change of 0.63 eV, where 0.5 was allowed and predicting no change gives 1.03", "least_change_taken_as_resolved": "0.65 eV"}}, "failed": {"barrier for electrons": "an error in a change of 1.63 eV, against a bar of 0.50 and 1.60 for predicting no change"}}, "known_limit": "Against 12 measured cases on GaN and SiC, ten of this method's conduction edges were within about 0.8 eV, as often high as low. MgO's was about 3 eV too low, and that of an oxide of Al and Ti 1.5 eV too high. So a change in the barrier for electrons between insulators was no better than predicting none. Where our DFT code holds a lanthanide's 4f shell in the core, it uses pslibrary's PAW files with an added f projector. That projector was set by agreement with VASP, so a repeat in VASP isn't wholly independent.", "caveats": ["The learned potential treated Tm as Lu. DFT has Tm with its 4f shell in the core, so the edges leave out any 4f levels.", "By our own rule, a cell is partly crystallised if its cations' strongest Bragg peak is over half a perfect crystal's. Glassy ones have 0.15 to 0.4 of it, and some lie between.", "The hybrid's gaps of these glasses can miss those of real films by about 2 eV either way. Silica's is 9.9 eV against a measured 8.9 (Afanas'ev and Stesmans, 2000), and MgO's barriers on GaN are 2.3 eV for holes and 0.1 for electrons, against a measured 1.2 and 2.8 (Supardan and colleagues, 2019)."], "quench_ps": 14.1, "partly_crystallised": false, "density_g_cm3": 5.947, "optical_permittivity_zz": 4.564, "gap_ev": {"r2scan": 3.254, "hse06": 4.084, "dielectric_dependent_pbe0": 4.577, "dielectric_dependent_pbe0_with_vibrations": 4.473}, "cations": {"Sc": {"anions_around": 5.37, "median_bond_angstrom": 2.106}, "Tm": {"anions_around": 6.111, "median_bond_angstrom": 2.253}}, "largest_force_left_ev_angstrom": 0.057, "structure_from_learned_potential": {"lattice_angstrom": [[11.303, 0.0, 0.0], [0.0, 11.303, 0.0], [0.0, 0.0, 11.303]], "sites_fractional": [["O", 0.9763, 0.8364, 0.2919], ["Tm", 0.0306, 0.2515, 0.451], ["Tm", 0.3234, 0.2222, 0.9034], ["O", 0.9061, 0.3585, 0.0059], ["Sc", 0.9061, 0.9055, 0.1347], ["Sc", 0.9016, 0.5471, 0.9582], ["Sc", 0.7029, 0.3285, 0.4436], ["Sc", 0.3122, 0.7961, 0.0688], ["Sc", 0.1514, 0.0215, 0.015], ["Sc", 0.6623, 0.481, 0.2124], ["O", 0.2888, 0.9141, 0.3936], ["O", 0.2555, 0.4395, 0.3124], ["O", 0.7621, 0.6313, 0.9188], ["O", 0.2237, 0.0649, 0.8527], ["O", 0.225, 0.9475, 0.1588], ["O", 0.4575, 0.8868, 0.1262], ["O", 0.4532, 0.1476, 0.0143], ["Sc", 0.0984, 0.6172, 0.1365], ["O", 0.1941, 0.8459, 0.9399], ["O", 0.7093, 0.6503, 0.3238], ["O", 0.5307, 0.6131, 0.138], ["N", 0.9652, 0.7208, 0.0689], ["O", 0.158, 0.7044, 0.4623], ["Sc", 0.0834, 0.1043, 0.6741], ["Tm", 0.815, 0.1721, 0.6378], ["N", 0.3954, 0.3951, 0.5606], ["O", 0.0619, 0.8327, 0.7246], ["O", 0.6035, 0.3845, 0.0649], ["O", 0.0535, 0.6113, 0.8552], ["N", 0.5162, 0.4164, 0.3245], ["O", 0.7895, 0.8438, 0.4904], ["O", 0.1132, 0.4602, 0.0532], ["Sc", 0.2046, 0.5154, 0.9005], ["Tm", 0.587, 0.0192, 0.0595], ["Tm", 0.5425, 0.3296, 0.6838], ["Tm", 0.3491, 0.1189, 0.5913], ["O", 0.0573, 0.2978, 0.2711], ["N", 0.9992, 0.5591, 0.2772], ["O", 0.5301, 0.9099, 0.3663], ["Tm", 0.3769, 0.0206, 0.2655], ["O", 0.6836, 0.2072, 0.7941], ["Sc", 0.3809, 0.317, 0.3888], ["Tm", 0.8259, 0.0436, 0.8861], ["O", 0.1549, 0.2049, 0.0289], ["O", 0.1843, 0.346, 0.8233], ["O", 0.2179, 0.9983, 0.6259], ["O", 0.7592, 0.0019, 0.6935], ["Tm", 0.423, 0.648, 0.7621], ["Sc", 0.482, 0.2675, 0.1406], ["O", 0.4903, 0.9823, 0.6017], ["Tm", 0.8867, 0.9782, 0.397], ["Sc", 0.7124, 0.6861, 0.5023], ["Sc", 0.4856, 0.5077, 0.9879], ["N", 0.2445, 0.6982, 0.2033], ["O", 0.2582, 0.55, 0.7316], ["Sc", 0.8688, 0.6732, 0.2304], ["Tm", 0.1369, 0.6672, 0.6477], ["O", 0.8483, 0.8474, 0.8502], ["Sc", 0.7606, 0.163, 0.2204], ["N", 0.5354, 0.4717, 0.8194], ["N", 0.079, 0.4806, 0.5642], ["Sc", 0.6991, 0.7939, 0.9418], ["Tm", 0.7304, 0.3206, 0.9332], ["O", 0.3566, 0.3837, 0.0397], ["N", 0.6284, 0.2061, 0.5616], ["O", 0.8134, 0.5349, 0.1274], ["Sc", 0.2295, 0.9012, 0.7663], ["Sc", 0.2247, 0.3962, 0.6435], ["O", 0.7487, 0.1031, 0.3901], ["O", 0.5719, 0.1281, 0.2236], ["Sc", 0.1631, 0.8207, 0.3185], ["O", 0.8324, 0.6653, 0.6404], ["O", 0.5515, 0.6808, 0.6008], ["Sc", 0.5888, 0.0565, 0.7365], ["Sc", 0.199, 0.3243, 0.1639], ["Tm", 0.384, 0.5678, 0.2506], ["Sc", 0.0354, 0.2779, 0.9116], ["Sc", 0.0153, 0.7917, 0.9101], ["Sc", 0.1271, 0.5415, 0.3987], ["O", 0.4169, 0.1391, 0.421], ["O", 0.8714, 0.3164, 0.523], ["N", 0.9519, 0.1682, 0.7949], ["Tm", 0.6803, 0.585, 0.7588], ["Sc", 0.9248, 0.4018, 0.1948], ["O", 0.4488, 0.6681, 0.3884], ["N", 0.683, 0.4813, 0.5528], ["Sc", 0.5121, 0.5249, 0.4902], ["N", 0.9718, 0.0814, 0.5355], ["N", 0.7739, 0.3382, 0.2698], ["O", 0.6328, 0.9676, 0.8872], ["O", 0.3108, 0.7735, 0.6732], ["Sc", 0.5855, 0.068, 0.4463], ["Tm", 0.8747, 0.8545, 0.662], ["O", 0.1785, 0.2303, 0.5756], ["O", 0.329, 0.2207, 0.2284], ["O", 0.7435, 0.1464, 0.0326], ["Tm", 0.586, 0.7816, 0.2354], ["O", 0.5675, 0.7259, 0.8473], ["O", 0.985, 0.9725, 0.9875], ["Tm", 0.8857, 0.4766, 0.6208], ["Tm", 0.4163, 0.8243, 0.5042], ["O", 0.8253, 0.4447, 0.7961], ["O", 0.9055, 0.0583, 0.2241], ["O", 0.3413, 0.6279, 0.9493], ["O", 0.4325, 0.1857, 0.7493], ["N", 0.7236, 0.862, 0.1208]]}, "structure_after_r2scan": {"lattice_angstrom": [[11.296, 0.033, -0.027], [0.033, 11.295, -0.086], [-0.027, -0.086, 11.392]], "sites_fractional": [["O", 0.9765, 0.8345, 0.2903], ["Tm", 0.0284, 0.2504, 0.4505], ["Tm", 0.3216, 0.2219, 0.9035], ["O", 0.9067, 0.3575, 0.0068], ["Sc", 0.9083, 0.9059, 0.1357], ["Sc", 0.9025, 0.5484, 0.9592], ["Sc", 0.7027, 0.3261, 0.4436], ["Sc", 0.311, 0.7997, 0.0691], ["Sc", 0.1506, 0.0227, 0.0128], ["Sc", 0.6628, 0.4814, 0.2153], ["O", 0.2877, 0.9152, 0.3927], ["O", 0.2568, 0.4409, 0.3109], ["O", 0.7622, 0.6315, 0.92], ["O", 0.2216, 0.0655, 0.851], ["O", 0.2262, 0.9508, 0.1547], ["O", 0.4587, 0.8871, 0.1272], ["O", 0.4497, 0.1454, 0.0145], ["Sc", 0.0994, 0.6174, 0.1368], ["O", 0.1944, 0.8468, 0.9376], ["O", 0.7108, 0.6501, 0.3232], ["O", 0.5298, 0.613, 0.1409], ["N", 0.9663, 0.7176, 0.0646], ["O", 0.161, 0.6995, 0.4603], ["Sc", 0.0853, 0.1013, 0.6729], ["Tm", 0.8152, 0.1736, 0.642], ["N", 0.3939, 0.3908, 0.5602], ["O", 0.0623, 0.8356, 0.7229], ["O", 0.6017, 0.3844, 0.0677], ["O", 0.0525, 0.612, 0.8503], ["N", 0.5174, 0.4154, 0.3273], ["O", 0.7864, 0.8431, 0.49], ["O", 0.1139, 0.4627, 0.0493], ["Sc", 0.2025, 0.5177, 0.8972], ["Tm", 0.586, 0.0197, 0.059], ["Tm", 0.542, 0.3284, 0.6876], ["Tm", 0.3503, 0.1221, 0.5903], ["O", 0.0589, 0.3019, 0.2722], ["N", 0.9987, 0.5605, 0.274], ["O", 0.5275, 0.9093, 0.3667], ["Tm", 0.3769, 0.0204, 0.2652], ["O", 0.6842, 0.2071, 0.7971], ["Sc", 0.3801, 0.3169, 0.3871], ["Tm", 0.8272, 0.0446, 0.8874], ["O", 0.1545, 0.2064, 0.0272], ["O", 0.1848, 0.3471, 0.8219], ["O", 0.2238, 0.9975, 0.6265], ["O", 0.7589, 0.0031, 0.695], ["Tm", 0.4228, 0.649, 0.7647], ["Sc", 0.4804, 0.2675, 0.1402], ["O", 0.4923, 0.9833, 0.6007], ["Tm", 0.883, 0.977, 0.3962], ["Sc", 0.7107, 0.6829, 0.5026], ["Sc", 0.4844, 0.5072, 0.9907], ["N", 0.2449, 0.7015, 0.2017], ["O", 0.2582, 0.55, 0.73], ["Sc", 0.8671, 0.6742, 0.228], ["Tm", 0.1378, 0.6669, 0.6458], ["O", 0.8489, 0.8474, 0.8479], ["Sc", 0.7604, 0.163, 0.2197], ["N", 0.5363, 0.4735, 0.8225], ["N", 0.0787, 0.4766, 0.5609], ["Sc", 0.7019, 0.7949, 0.9414], ["Tm", 0.7296, 0.3224, 0.937], ["O", 0.3566, 0.3828, 0.0425], ["N", 0.629, 0.2055, 0.5641], ["O", 0.8117, 0.5343, 0.1264], ["Sc", 0.2295, 0.9011, 0.7658], ["Sc", 0.2238, 0.3946, 0.643], ["O", 0.7454, 0.1043, 0.3873], ["O", 0.5716, 0.1293, 0.2196], ["Sc", 0.1632, 0.8174, 0.322], ["O", 0.8339, 0.6657, 0.6383], ["O", 0.551, 0.6787, 0.6047], ["Sc", 0.5903, 0.0562, 0.7381], ["Sc", 0.1993, 0.3253, 0.1628], ["Tm", 0.3844, 0.5697, 0.2528], ["Sc", 0.0364, 0.2802, 0.9101], ["Sc", 0.0155, 0.7913, 0.9081], ["Sc", 0.1244, 0.5359, 0.3969], ["O", 0.4179, 0.1393, 0.4202], ["O", 0.8703, 0.3142, 0.5245], ["N", 0.955, 0.1659, 0.7969], ["Tm", 0.6806, 0.5872, 0.7597], ["Sc", 0.9247, 0.4014, 0.1932], ["O", 0.4525, 0.6685, 0.3914], ["N", 0.6842, 0.4826, 0.5505], ["Sc", 0.5109, 0.5229, 0.4929], ["N", 0.9698, 0.0774, 0.5377], ["N", 0.7758, 0.3391, 0.2705], ["O", 0.6344, 0.9692, 0.887], ["O", 0.3099, 0.7716, 0.6722], ["Sc", 0.5852, 0.0665, 0.4501], ["Tm", 0.8745, 0.8566, 0.6603], ["O", 0.1753, 0.2277, 0.5763], ["O", 0.3284, 0.2203, 0.2285], ["O", 0.7435, 0.1475, 0.033], ["Tm", 0.5866, 0.7823, 0.2358], ["O", 0.5679, 0.7286, 0.8486], ["O", 0.9843, 0.9711, 0.9891], ["Tm", 0.8856, 0.4763, 0.6223], ["Tm", 0.4144, 0.8259, 0.5048], ["O", 0.8267, 0.444, 0.7965], ["O", 0.9067, 0.059, 0.2261], ["O", 0.3407, 0.6279, 0.9482], ["O", 0.4321, 0.1863, 0.7504], ["N", 0.7266, 0.8617, 0.1213]]}, "run_times": ["r²SCAN and HSE06 on the channel's crystal in our DFT code (4 atoms): 11 s on 16 vCPUs (Intel Xeon).", "melt, quench and vibrations of the glass with PET-MAD, 6 runs (106 atoms): 1,634 to 2,168 s each on 4 vCPUs (AMD EPYC).", "r²SCAN relaxation of the glass in our DFT code, 6 runs (106 atoms): 230 to 506 s each on 16 vCPUs (Intel Xeon).", "levels of the glass in our DFT code, once with HSE06 and twice with dielectric-dependent PBE0, 6 runs (106 atoms): 268 to 772 s each on 16 vCPUs (AMD EPYC, Intel Xeon).", "melt and quench of the insulator on the channel with PET-MAD, 10 runs (287 atoms): 569 to 1,670 s each on 16 vCPUs (AMD EPYC, Intel Xeon).", "r²SCAN relaxation of the stack in our DFT code, 10 runs (377 atoms): 504 to 1,562 s each on 16 vCPUs (Intel Xeon)."]}